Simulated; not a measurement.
{"formula": "Bi2Mo2O9", "space_group": "P2_1/c", "property": "the electronic and static permittivities, Born charges and optical vibrations at Γ", "method": {"name": "the dielectric response, starting from the crystal as relaxed in HSE06", "program": "our DFT code", "run_in": "HSE06", "by_quantity": ["birefringence: HSE06, of the electrons alone, at long wavelengths; in size", "refractive index: HSE06, of the electrons alone, at long wavelengths"], "in_general": "Perturbation theory gives the electronic permittivity and, except in most magnets, the Born charges. Where it can't take the ground state's functional, another stands in. Harmonic vibrations give the ions' part. Against measurements, r²SCAN's electronic permittivity was typically 5% off (HSE06's 2%), at worst 31% high or 66% low, and the top frequency 3%. Across 120 crystals, r²SCAN's static permittivity was typically 4% off below 20, and 21% above. Our DFT code gives the electrons' response and force constants. A repeat uses VASP. Our own scripts take slopes where runs give only forces or Berry phases, impose symmetry and sum rules, find the modes, and apply Gonze and Lee's formulas.", "caveats": ["Our DFT code calculated the response to a field and the vibrations at Γ by perturbation theory in HSE06, for the relaxed crystal. The force constants come from a coarser k-mesh than usual, and are corrected by the change that r²SCAN shows between the two. The field's k-mesh was a little too coarse. So the response is corrected by two thirds of the change that r²SCAN shows from that mesh to a converged one, since HSE06's electronic permittivity changed by about that share in our tests.", "Those differ slightly, which adds to the error of any difference between the runs, and can by itself fail a check."]}, "values": {"electronic_permittivity": 4.48, "static_permittivity": 37.7, "refractive_index": 2.117, "birefringence": 0.032, "lowest_optical_vibration_at_Γ_in_cm⁻¹": 30, "highest_vibration_at_Γ_without_the_longitudinal_shift_in_cm⁻¹": 970, "highest_vibration_at_Γ_with_the_longitudinal_shift_in_cm⁻¹": 973}, "structure": {"cell": {"a": 11.959, "b": 10.875, "c": 16.977, "beta": 134.64}, "sites": [["Bi", "4e", 0.0029, 0.1248, 0.2419], ["Bi", "4e", 0.3413, 0.6166, 0.2525], ["Bi", "4e", 0.3431, 0.6252, 0.6071], ["Bi", "4e", 0.3637, 0.1192, 0.5998], ["Mo", "4e", 0.0048, 0.6268, 0.9219], ["Mo", "4e", 0.0125, 0.6273, 0.5927], ["Mo", "4e", 0.3263, 0.6225, 0.9176], ["Mo", "4e", 0.3376, 0.1319, 0.9231], ["O", "4e", 0.075, 0.2446, 0.6754], ["O", "4e", 0.0764, 0.5093, 0.8974], ["O", "4e", 0.0835, 0.0056, 0.9032], ["O", "4e", 0.0986, 0.7411, 0.6958], ["O", "4e", 0.13, 0.2009, 0.0312], ["O", "4e", 0.1485, 0.06, 0.5992], ["O", "4e", 0.1637, 0.5668, 0.606], ["O", "4e", 0.1708, 0.6844, 0.0582], ["O", "4e", 0.2076, 0.5123, 0.8129], ["O", "4e", 0.215, 0.2534, 0.8954], ["O", "4e", 0.2187, 0.744, 0.9067], ["O", "4e", 0.2294, 0.0107, 0.8285], ["O", "4e", 0.4242, 0.5483, 0.0432], ["O", "4e", 0.4405, 0.0743, 0.0587], ["O", "4e", 0.4542, 0.684, 0.9078], ["O", "4e", 0.4594, 0.1817, 0.9087], ["O", "4e", 0.4628, 0.7359, 0.7543], ["O", "4e", 0.4741, 0.0094, 0.7463]], "relaxed_in": "HSE06", "starting_structure": "a measured one from the Crystallography Open Database"}, "notes_on_the_results": {"notes": ["Our DFT code calculated the response to a field and the vibrations at Γ by perturbation theory in HSE06, for the relaxed crystal. The force constants come from a coarser k-mesh than usual, and are corrected by the change that r²SCAN shows between the two. The field's k-mesh was a little too coarse. So the response is corrected by two thirds of the change that r²SCAN shows from that mesh to a converged one, since HSE06's electronic permittivity changed by about that share in our tests. Uncorrected, its mean is 4.41.", "Electronic permittivity ε∞, with the ions held: 4.54 along b, and from 4.41 to 4.50 in the plane of a and c, with a mean of 4.48. Well below the gap and above the vibrations, the mean gives a refractive index of 2.117, and the birefringence is 0.032.", "Born charges in e, as means over directions, with their range over an element's sites: Bi +4.84 to +6.02, Mo +4.93 to +5.35, O −2.63 to −1.63.", "Static permittivity, with the ions free and the cell held: 40.6 along b, and from 32.1 to 40.4 in the plane of a and c, with a mean of 37.7. Of the 33.2 that the ions add to the mean, 5.19 comes from the vibration at 58 cm⁻¹ (kinetic energy 62% Bi, 21% O and 17% Mo), 3.41 from that at 42 cm⁻¹ (75% Bi, 13% O and 12% Mo) and 2.75 from that at 70 cm⁻¹ (41% Bi, 33% Mo and 26% O). The lowest vibration that adds 0.1 or more is at 34 cm⁻¹ (87% Bi), and adds 0.28. The polar vibrations' mean frequency, weighted by what each adds and taken over inverse squares, is 64 cm⁻¹.", "Optical vibrations at Γ, without the longitudinal shift, run from 30 to 970 cm⁻¹, and number 309. The lowest one's kinetic energy is 86% Bi, and the highest one's 89% O and 11% Mo. With the field that a long polar wave brings, the highest frequency in any direction is 973 cm⁻¹."]}, "run_times": {"this_calculation": ["Our DFT code, HSE06 DFPT Γ-point phonons with their ground state (104 atoms, 2 k-points): 74 min on 32 vCPUs (AMD EPYC).", "Our DFT code, r²SCAN DFPT Γ-point phonons with their ground state, 2 runs (104 atoms): 12 min (2 k-points) and 51 min (8 k-points) on 16 vCPUs.", "Our DFT code, HSE06 single point (104 atoms, 2 k-points): 88 s on 16 vCPUs (Intel Xeon).", "Our DFT code, HSE06 DFPT permittivity and Born charges with their ground state (104 atoms, 2 k-points): 2.2 h on 32 vCPUs (AMD EPYC).", "Our DFT code, r²SCAN DFPT permittivity and Born charges with their ground state (104 atoms, 2 k-points): 16 min on 16 vCPUs (AMD EPYC).", "Our DFT code, r²SCAN DFPT permittivity and Born charges with their ground state (104 atoms, 8 k-points, further k-points of its own for the field's response): 2.8 min on 16 vCPUs (AMD EPYC).", "Together these used 130 vCPU-hours."]}}